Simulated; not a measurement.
{"formula": "EuZrSe3", "space_group": "Pnma", "property": "optical response and colour of a metal", "method": {"name": "r²SCAN", "program": "dft", "known_error": "In our tests on 21 metals, its reflectance near 633 nm missed the measured one by 4 percentage points in the median, but by 19 to 28 in copper, TiN and AuAl₂, and in an earlier test by 38 in VN."}, "notes": ["The spectrum is that of independent particles, without local fields or spin–orbit coupling. The free electrons' damping isn't calculated, but taken as 0.1 eV. The transitions between bands are smeared by 0.1 eV, and their lifetimes, which would smooth peaks and dips, are left out.", "A reflectance is a flat surface's at normal incidence, and the colour is that of its mirror reflection in daylight. They and ε are means over polarisations. The film is free-standing and has that mean ε, and the sunlight is AM1.5G. The sphere is far smaller than the wavelength, and a value for a range is a mean over photon energy.", "These are the figures of the magnetic order that is given, and can change much with that order. The plasma energy and colour can be far off if the moments are false. r²SCAN misplaces the f levels of Eu, so the transitions from or to them are unreliable.", "The lowest plasmon is taken as the first energy at which ε₁ rises through zero with an ε₂ under 2, or under 5 if that zero is sharp. The strongest peak of energy loss can lie far higher. Over 8 eV ε₁ often grazes zero, so the plasmon can be many eV wide, and another zero could have counted. Its energy hasn't been tested against measurement.", "The remaining notes are on the crystal's structure and ground state.", "r²SCAN can make the volume of a compound of divalent Eu 5% too small.", "r²SCAN can choose the wrong magnetic order in a metal."], "caution": "The crystal's structure or ground state is in some doubt; see the notes after the results.", "structure": {"cell": {"a": 8.949, "b": 3.961, "c": 14.302}, "sites": [["Eu", "4c", 0.0581, 0.25, 0.179], ["Zr", "4c", 0.3264, 0.25, 0.946], ["Se", "4c", 0.2057, 0.25, 0.7807], ["Se", "4c", 0.3427, 0.25, 0.5188], ["Se", "4c", 0.4861, 0.25, 0.1092]], "relaxed_in": "r²SCAN", "starting_structure": "a measured one from the Crystallography Open Database"}, "values": {"unscreened_plasma_energy_of_free_electrons_eV": 0.49, "least_unscreened_plasma_energy_over_polarisations_eV": 0.14, "polarisation_of_plasmon_and_onset": "along b", "lowest_plasmon_eV": 17.11, "interband_onset_eV": null, "reflectance_percent": {"450 nm": 39, "550 nm": 32, "633 nm": 29, "650 nm": 29}, "permittivity_at_633_nm": {"ε1": 11, "ε2": 3.2}, "interband_ε2": {"0.5 eV": 7.2, "0.75 eV": 3.5, "1 eV": 3.9, "1.25 eV": 1.6, "1.5 eV": 2.9, "2 eV": 3.2, "3 eV": 9.2, "5 eV": 8.6}, "colour_CIELAB": {"L*": 64, "a*": -1, "b*": -7, "C*": 7}, "sunlight_absorbed_by_an_opaque_piece_percent": 70, "daylight_through_a_10_nm_film_percent": 54, "width_of_hyperbolic_range_eV": 0.0, "absorption_of_a_small_sphere_in_water_um2_per_um3": {"400 to 700 nm": 7.0, "700 to 1350 nm": 2.3}, "mean_interband_ε2_from_800_to_2500_nm": 3.3}, "ground_state": {"method": "r²SCAN", "program": "dft", "energy_above_hull_meV_per_atom": 8, "magnetic_order": "antiferromagnetic", "kind_of_order_is_decided_in_this_method": false}, "notes_on_the_results": {"notes": ["The free electrons' plasma energy is 0.49 eV (0.5 along a, 0.7 along b and 0.1 along c). The plasmon is given for light polarised along b, where the crystal conducts best. That polarisation's ε₁ first rises through zero at 6.22 eV, but with an ε₂ of 7.8 that is too damped to count as a plasmon. The lowest zero that is sharp, or has little loss, is the plasmon at 17.11 eV.", "Up to 8 eV, the mean ε₂ of the transitions between bands has local peaks of 11 at 2.8 eV and 9.4 at 5.4 eV. For light polarised along b, the ε₂ of the transitions between bands is already over 1 at 0.3 eV, the lowest energy that is looked at, so no onset is given. A clear window, in which it stays under 1 just above the plasmon, is looked for only where the plasmon lies under 5 eV.", "At 633 nm, depending on the polarisation, it reflects 27% along a, 34% along b and 28% along c, a contrast of 7 points.", "The absorption of a small sphere of it in water has no strong, clear peak between 0.5 and 5 eV, but rises to 30 μm² per μm³ by 5 eV. The sphere's plasmon needs ε₁ near −3.5 and a small ε₂.", "From 6.50 eV to 6.81 eV, ε₁ is negative for one polarisation and positive for another, and that is the widest of several such stretches. But to count as hyperbolic it has to be larger in size than ε₂ in both, and no such range is 0.05 eV wide. Within that stretch it comes nearest at 6.64 eV, where ε is −0.44 + 7.3i along a, −0.65 + 7.3i along b and 0.37 + 7.0i along c.", "The remaining notes are on the crystal's structure and ground state.", "The magnetic order is undecided, since the lowest states are too close to rank with confidence.", "r²SCAN puts europium's filled 4f states too high, which often closes a gap. In that functional the crystal's electrons nearly fill whole bands, so the real one may well be a semiconductor."]}, "run_times": {"this_property": ["r²SCAN single point with independent-particle optics (20 atoms, 168 k-points, 42-point k-mesh for the optics, 363 bands, k·p interpolation between the k-points, spin-polarised): 5.0 min on 16 vCPUs (AMD EPYC)."]}}